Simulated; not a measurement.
{"material": "amorphous C₅₃Si₃₁O₁₀H₆ at 2.655 g/cm³", "nominal_atomic_percent": {"C": 53.0, "H": 6.0, "O": 10.0, "Si": 31.0}, "how_its_cells_were_made": "Learned potentials (NEPs) cooled 6 melts of about 103 atoms (starting temperature 3800 to 4000 K) at 8.8 to 550 K/ps, at the stated density. Of several coolings of each, the amorphous one of lowest energy was annealed by the learned potential PET-MAD. The amorphous ones were 4 from NEP89 and 2 from the NEP fitted to PBEsol. VASP, in r²SCAN+rVV10 without spin, then relaxed each glass's atoms at 0 K. Springs hindered gas molecules from forming while it was hot, and O from bonding to C or H. The density is an input. So fast a quench leaves far more dangling bonds than a real film has, and the composition may really crystallise or unmix.", "cells": 6, "density": {"method": "It's an input.", "g_per_cm3": 2.65}, "pressure": {"method": "The static pressure at that density, in r²SCAN+rVV10 by our DFT code.", "known_error": "It was within 1.5 GPa of VASP's in 19 films. It depends on the quench, and isn't a prediction of a deposited film's stress.", "gpa": 2.6}, "thermal_conductivity": {"method": "Calculated by the harmonic theory of Allen and Feldman, in r²SCAN+rVV10 without spin, by our plane-wave PAW DFT code. That relaxed each cell's atoms again at its volume, to 0.003 eV/Å, and found its force constants by perturbation theory, at 500 eV and the k-point (¼, ¼, ¼). They were interpolated to 4×4×4 wavevectors, with the long-ranged forces of the Born charges. Those forces are left out in cells 2, 3, 4, 5 and 6, where the filled and empty levels at that k-point, which may be a defect's, lie within 0.5 eV, and the levels there are smeared by 0.05 eV. A mode's diffusivity sums its couplings to the others by the heat flux, and we gave that sum's delta function a Gaussian's standard deviation of 1.9 to 2 meV, which is four spacings of the lower half of the modes. The modes have Bose–Einstein statistics, and the structure is frozen at every temperature. Anharmonicity, the long free paths of sound waves, any electrons' heat and a film's interfaces are left out.", "known_error": "It failed its check, and can read far too low. For 17 films of silicon nitride, silicon and carbon at room temperature, it gave a median 0.7 of the measured value, and 0.4 to 1.0 for eight in ten. It told them apart no better than one constant does. Hydrogenated silicon came out at a third of the measured value, and a bulk diamond-like carbon at under a tenth. Three carbon films read 0.8 to 1.5 at room temperature, and 0.4 to 0.9 at 100 K.", "numerical_tests": "In tests on ten networks' cells, more k-points moved the value at 300 K by 1% or less, and the Born charges' forces by up to 3%. Twice the atoms raised silicon's by 11%. VASP's force constants, with our own sum, agreed within about 1% in one cell.", "cautions": ["Some of these results are doubtful; see the notes after them."], "at_300_k_w_per_m_k": 1.05, "its_standard_error_over_the_cells": 0.02, "by_cell_at_300_k_w_per_m_k": {"1": 1.07, "2": 1.11, "3": 1.03, "4": 0.977, "5": 1.02, "6": 1.06}, "thermal_diffusivity_at_300_k_mm2_per_s": 0.519, "by_temperature_w_per_m_k": {"100 K": 0.41, "150 K": 0.648, "200 K": 0.825, "250 K": 0.953, "300 K": 1.05, "400 K": 1.16, "500 K": 1.23, "600 K": 1.28}, "notes_on_the_results": {"cautions": ["In every cell, halving or doubling the Gaussian changes the value at 100 K by 11 to 21%."]}}, "minimum_thermal_conductivity": {"method": "Cahill and Pohl's formula, for comparison, with the speeds of sound from Voigt's averages of VASP's r²SCAN+rVV10 elastic constants. For those a learned potential proposed how the ions follow a strain.", "known_error": "For 17 films, the value at 300 K was a median 0.75 of the measured one, and 0.55 to 1.5 for eight in ten. It told them apart no better than one constant does.", "longitudinal_and_transverse_speeds_km_per_s": [9.85, 5.74], "at_300_k_w_per_m_k": 1.6, "at_high_temperature_w_per_m_k": 2.5}, "thermodynamics": {"method": "Our harmonic sums over the same r²SCAN+rVV10 modes of our DFT code, at constant volume.", "known_error": "They weren't checked against measurements. They leave out anharmonicity, expansion, the glass transition and the configurational entropy.", "heat_capacity_j_per_g_k": {"100 K": 0.183, "150 K": 0.345, "200 K": 0.5, "250 K": 0.639, "300 K": 0.758, "400 K": 0.945, "500 K": 1.08, "600 K": 1.17}, "vibrational_entropy_at_300_k_j_per_k_and_mole_of_atoms": 9.45, "zero_point_energy_mev_per_atom": 129.0}, "vibrations": {"method": "Our sums over the same harmonic r²SCAN+rVV10 modes and Allen–Feldman diffusivities of our DFT code, with the cells pooled. A participation ratio is 1 where all atoms share a mode's energy equally.", "known_error": "They weren't checked against measurements. In four cells of various glasses, VASP's wavenumbers agreed within about 5 cm⁻¹ (root mean square). So small a cell describes the lowest band poorly, and overstates a localised mode's participation ratio.", "columns": ["per cent of the modes", "their mean diffusivity in mm²/s", "per cent of the conductivity at 300 K", "their mean participation ratio at Γ", "per cent of the infrared intensity at Γ, by the Born charges of cell 1"], "by_wavenumber_per_cm": {"0 to 200": [7.7, 1.051, 29.5, 0.3, 0.7], "200 to 400": [22.2, 0.634, 44.8, 0.38, 5.3], "400 to 600": [18.5, 0.395, 18.0, 0.37, 9.2], "600 to 800": [18.2, 0.199, 5.9, 0.28, 25.7], "800 to 1000": [13.6, 0.097, 1.4, 0.14, 26.8], "1000 to 1200": [9.3, 0.061, 0.3, 0.1, 11.1], "1200 to 1400": [5.1, 0.044, 0.1, 0.09, 10.0], "1400 to 1600": [3.0, 0.044, 0.0, 0.09, 3.1], "1600 to 1800": [0.5, 0.019, 0.0, 0.05, 3.7], "1800 to 2000": [0.1, 0.002, 0.0, 0.02, 2.2], "2000 to 2200": [0.2, 0.0, 0.0, 0.01, 0.4], "2400 to 2600": [0.1, 0.0, 0.0, 0.01, 0.1], "2600 to 2800": [0.1, 0.0, 0.0, 0.01, 1.2], "2800 to 3000": [0.8, 0.0, 0.0, 0.01, 0.0], "3000 to 3200": [0.5, 0.0, 0.0, 0.01, 0.6], "3200 to 3400": [0.3, 0.0, 0.0, 0.01, 0.0]}}, "run_times": ["r²SCAN+rVV10 relaxation, perturbation theory with a field and Allen–Feldman sums in our DFT code (102 atoms): 558 s on 16 vCPUs (AMD EPYC).", "r²SCAN+rVV10 relaxation, perturbation theory and Allen–Feldman sums in our DFT code, 5 runs (102 to 104 atoms): 428 to 468 s each on 16 vCPUs (AMD EPYC)."]}